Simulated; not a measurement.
{"formula": "Co5(P2O7)4", "space_group": "P-1", "property": "orbital make-up of the electronic states", "method": {"name": "r²SCAN+U (U = 2.3 eV on Co), with Löwdin's projections of the states", "program": "our DFT code", "known_error": "In our tests on eleven compounds of Cr to Ni, VASP's U, which acts on other orbitals than our DFT code's, gave the d states 1 to 9 points more of the valence edge, in one made the lowest empty state another band's, and moved the d states' centre up by up to 0.4 eV and the anion's p down by up to 0.6 in the five where those were compared, while another choice of orbitals often changes a share by 10 to 60% of itself."}, "notes": ["Our DFT code projects the states on free atoms' orbitals, made orthogonal by Löwdin's method, and our own script averages over energy, so counts and shares are approximate.", "A shell's centre is the mean energy of the middle 80% of its filled states, over all its element's atoms, and its marks are the means around their 10% and 90% points. Its count includes its share of the bonds, so a formally empty shell has one too.", "What a shell has below the lowest energy that is counted, as in the 2s bands of N, O and F, is left out, so its count can be short.", "Energies are from the valence-band top, and states are counted down to −12 eV. A shell may have gaps between its marks, so its centre is a mean and needn't be a level. Weight in a distant band can pull a mark far out, and the centre too.", "The U lowers the filled states of the shell that it acts on and raises the empty ones, so these figures depend on its size.", "The shares of the highest filled and the lowest empty state are means over any states that are degenerate with them. Those within 0.3 eV can differ, since a flatter band nearby can outweigh that state.", "The rest of the states lies in shells that aren't named, such as most elements' outer s, or in no orbital, as between the atoms. Most metals' empty p shells aren't projected on, so their neighbours' counts and shares take in part of that weight.", "The remaining notes are on the crystal's structure and ground state.", "In our tests on oxides, the gap in r²SCAN with a U missed measured ones by 0.5 eV on average, and was about as often too wide as too narrow.", "r²SCAN+U can choose the wrong magnetic order, or give one to a crystal that really has none."], "caution": "The crystal's structure or ground state is in some doubt; see the notes after the results.", "values": {"filled_shells": {"Co 3d": {"electrons_per_atom": 6.8, "centre_eV": -4.58, "lower_mark_eV": -7.6, "upper_mark_eV": -1.3}, "P 3p": {"electrons_per_atom": 1.1, "centre_eV": -5.89, "lower_mark_eV": -9.6, "upper_mark_eV": -2.4}, "O 2p": {"electrons_per_atom": 5.0, "centre_eV": -3.57, "lower_mark_eV": -7.6, "upper_mark_eV": -1.1}}, "shares_within_0.3_eV_of_the_valence_band_top_percent": {"O 2p": 54, "Co 3d": 44, "P 3p": 1, "the rest": 1}, "shares_within_0.3_eV_of_the_conduction_band_bottom_percent": {"O 2p": 72, "Co 3d": 25, "P 3p": 1, "the rest": 1}, "shares_of_the_highest_filled_state_percent": {"Co 3d": 50, "O 2p": 48, "P 3p": 1, "the rest": 1}, "shares_of_the_lowest_empty_state_percent": {"Co 3d": 65, "O 2p": 34, "P 3p": 1, "the rest": 1}}, "structure": {"cell": {"a": 6.512, "b": 8.095, "c": 10.098, "alpha": 71.89, "beta": 88.9, "gamma": 85.96}, "sites": [["Co", "1a", 0, 0, 0], ["Co", "2i", 0.1595, 0.3717, 0.9421], ["Co", "2i", 0.2223, 0.3854, 0.3828], ["P", "2i", 0.0253, 0.2465, 0.6834], ["P", "2i", 0.2211, 0.0559, 0.2541], ["P", "2i", 0.3051, 0.6795, 0.6998], ["P", "2i", 0.3357, 0.704, 0.9879], ["O", "2i", 0.0396, 0.9326, 0.3282], ["O", "2i", 0.0933, 0.2047, 0.8361], ["O", "2i", 0.1323, 0.5615, 0.7522], ["O", "2i", 0.131, 0.147, 0.1048], ["O", "2i", 0.1616, 0.6209, 0.3473], ["O", "2i", 0.169, 0.5704, 0.0315], ["O", "2i", 0.1956, 0.304, 0.5798], ["O", "2i", 0.2061, 0.1952, 0.3295], ["O", "2i", 0.2545, 0.879, 0.999], ["O", "2i", 0.2447, 0.8446, 0.5808], ["O", "2i", 0.3857, 0.7324, 0.8269], ["O", "2i", 0.4189, 0.9556, 0.2625], ["O", "2i", 0.4628, 0.3573, 0.9368], ["O", "2i", 0.4843, 0.5997, 0.6369]], "relaxed_in": "r²SCAN+U (U = 2.3 eV on Co)", "starting_structure": "a calculated one from the Materials Project"}, "ground_state": {"method": "r²SCAN+U", "program": "our DFT code", "energy_above_hull_meV_per_atom": 132, "magnetic_order": "antiferromagnetic", "kind_of_order_is_decided_in_this_method": false}, "notes_on_the_results": {"notes": ["The remaining notes are on the crystal's structure and ground state.", "Started from a learned potential's guess instead, DFT relaxes the crystal into another form, with space group P-1 and 13.27 Å³ per atom, which is 3 meV per atom lower.", "The electrons with a U may settle in several states, and this is the lowest that a search found in this cell."]}, "run_times": {"this_property": ["Our DFT code, r²SCAN+U single point with density of states (82 atoms, 3×3×3 k-mesh, 6×6×6 k-mesh for the density of states, spin-polarised): 14 min on 16 vCPUs (AMD EPYC)."]}}